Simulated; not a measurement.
{"formula": "Sr2Ni2Si", "space_group": "R-3m", "property": "one free layer's structure and bands, and the energy to peel it off the crystal", "method": {"name": "r²SCAN+rVV10", "program": "dft", "known_error": "In our tests its exfoliation energies lay within the wide scatter of measurements for three crystals and 35% under the one measurement for a fourth, and of gapless layers only graphene has been compared, whose work function it put 0.3 eV too low."}, "notes": ["Those differ slightly, which adds to the error of any difference between the runs, and can by itself fail a check.", "The layer's values leave out spin–orbit coupling.", "The layer was relaxed with about 14 Å of vacuum between its images, keeping its symmetry, and wasn't tested for distortions or unstable vibrations. Its cell is converged to about 0.3% by its stress, with any steps made between relaxations in fixed cells.", "The space group and the ground state are the bulk crystal's, as are the sizes of the errors in the later notes, though their warnings about the method hold for the layer too."], "caution": "Some of these results are doubtful; see the notes after them.", "structure": {"free_layer": {"layer_group_in_its_standard_setting": "p-3m1", "cell": {"a": 4.032, "b": 4.032, "gamma": 120.0}, "columns": ["element", "x", "y", "height_Å"], "atoms": [["Sr", 0.6667, 0.3333, -2.461], ["Sr", 0.3333, 0.6667, 2.461], ["Ni", 0.3333, 0.6667, -0.422], ["Ni", 0.6667, 0.3333, 0.422], ["Si", 0.0, 0.0, 0.0]], "relaxed_in": "r²SCAN+rVV10"}, "bulk_crystal": {"cell": {"a": 4.014, "c": 27.019}, "sites": [["Sr", "6c", 0, 0, 0.426], ["Ni", "6c", 0, 0, 0.3184], ["Si", "3a", 0, 0, 0]], "relaxed_in": "r²SCAN+rVV10", "starting_structure": "a calculated one from the Alexandria database"}}, "values": {"exfoliation_energy_meV_per_Å2": 53.0, "exfoliation_energy_meV_per_atom": 148, "exfoliation_energy_from_a_better_stacking_meV_per_Å2": 59.9, "layer_band_gap_eV": 0.0, "layer_states_at_fermi_level_per_eV_per_atom": 0.65, "layer_work_function_eV": 3.28, "layer_magnetic_order": "none", "layer_thickness_between_outermost_nuclei_Å": 4.92, "layer_strain_when_freed_percent": 0.5, "layer_spacing_in_the_crystal_Å": 9.01, "shortest_contact_between_layers_Å": 4.0}, "ground_state": {"method": "r²SCAN+rVV10", "program": "dft", "energy_above_hull_meV_per_atom": 27, "magnetic_order": "none"}, "notes_on_the_results": {"notes": ["By an estimate from runs of rigid layers, the crystal would gain 6.9 meV/Å² by sliding its layers to another stacking.", "The shortest contact between the crystal's layers is Sr–Sr, which may be partly a chemical bond, unlike those in the van der Waals crystals of our tests."]}, "run_times": {"this_property": ["r²SCAN+rVV10 single point, 4 runs (5 atoms, 1,568 k-points): 16 to 54 s each on 4 vCPUs (AMD EPYC), summing to 2.4 min.", "r²SCAN+rVV10 single point, 6 runs (5 atoms, 1,568 k-points): 20 to 25 s each on 16 vCPUs (AMD EPYC), summing to 2.1 min.", "r²SCAN+rVV10 single point, 4 runs (5 atoms, 196 k-points, cell with vacuum): from 15 s to 91 s (spin-polarised) on 4 vCPUs (AMD EPYC), summing to 3.6 min.", "r²SCAN+rVV10 relaxation in a fixed cell, 3 runs (5 atoms, 196 k-points, cell with vacuum): from 14 s to 20 s (both of those: 3 steps) on 16 vCPUs (AMD EPYC), summing to 54 s.", "r²SCAN+rVV10 single point with band energies (5 atoms, 196 k-points, bands at 115 k-points, cell with vacuum): 11 s on 16 vCPUs (AMD EPYC).", "Together these used 76 vCPU-minutes."]}}